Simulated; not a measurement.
{"material": "amorphous SiO₂/largely crystalline HfO₂ with an oxide layer of 50% Ca and 50% Na", "family": "dipole layers between amorphous silica and largely crystalline hafnia", "design": {"dopant": "Na", "codopant": "Ca", "share": 50}, "added_cations_1e14_per_cm2": {"Ca": 3.63, "Na": 3.63}, "method": "Learned potentials made this structure. NEP89 quenched the two films, and PET-MAD relaxed them, and then, with every mass set to 25 u, melted the middle of the stack at 5000 K, held it at 3200 K for 4.5 ps, cooled it to 1400 K in 9 ps and then to 100 K, and relaxed it. r²SCAN at 500 eV (PAW, Γ point, dipole correction) then relaxed it for up to 12 steps, towards 0.12 eV/Å. Atoms tagged 0 stayed where the potentials put them, and those tagged 2 moved as one body. The undoped stacks' and crystalline oxides' values were calculated beforehand in the DFT code, with the same PAW files. A threshold shift is the vacuum step of a blank, which is the same stack with a layer of HfO₂, less this stack's.", "check_against_measurements": "This method missed its check: for six elements, differences between mean shifts were 0.32 V off, where 0.25 was allowed and predicting no change gives 0.44. That supports a large change's direction, and not its size. The other quantities are unchecked. No measured shift was compared for Ca. No measured shift was compared for Na.", "limits": "There is no silicon channel, gate metal or fixed charge, and the layer was put at the interface by hand. The potentials have no explicit long-range electrostatics. PET-MAD's energies favour large dipoles more than r²SCAN's do, so it probably exaggerates differences between layers. The slab's free faces can set its gap. The melt's height is fixed by an assumed volume for each oxide, which the added thickness mostly repeats.", "note": "This is one small glass. Its step scatters from glass to glass by 0.6 to 1.2 V, depending on the layer, so only the mean of many is a prediction. A state's shares are as the DFT code divides it among the atoms, and another division would give other shares.", "zero_of_the_shifts": "The blank only adds HfO₂ to HfO₂, which should shift nothing, yet its vacuum step lies 0.26 ± 0.05 V from that of the stack with no layer, for an unknown cause. So the zero of these shifts is unsure by about that much, and those from the blank were mostly more negative than the measured ones.", "threshold_shift_of_all_cells_V": {"mean": -1.185, "standard_error": 0.087, "cells": 128, "mean_from_the_stack_with_no_layer": -0.92}, "r2SCAN": {"vacuum_step_hafnia_less_silica_eV": -0.567, "slab_gap_eV": 4.409, "highest_filled_state_shares": {"O": 0.95, "Si": 0.0, "Hf": 0.05, "Na": 0.0, "Ca": 0.0}, "lowest_empty_state_shares": {"O": 0.4, "Si": 0.0, "Hf": 0.59, "Na": 0.0, "Ca": 0.0}, "threshold_shift_V": -1.377, "largest_force_left_eV_per_angstrom": 0.12, "dopants": {"Ca": {"effective_coordination_number": 4.57, "oxygen_bond_angstrom": 2.325, "share_of_its_oxygens_on_Si": 0.65, "share_of_its_oxygens_on_Hf": 0.53}, "Na": {"effective_coordination_number": 3.88, "oxygen_bond_angstrom": 2.301, "share_of_its_oxygens_on_Si": 0.53, "share_of_its_oxygens_on_Hf": 0.59}}, "Si_O_Si_bridges": 41, "oxygens_on_one_Si": 14, "O_O_bonds": 0}, "structure_from_the_learned_potentials": {"cell_angstrom": [10.5, 10.5, 28.0], "elements": "O O O O O Si Si O Si Si Si Si O O O O O O Si O O O Si O Si Si O Si Si O O O O O O Si O O O O Si O O O O Si Si Si O O O Si Si Si O O O O O O O Si O O O Si O O Si Si O O Hf Hf O Hf Hf O Hf O O O O O Hf O O O O Hf O O Hf Hf Hf Hf Hf O Hf O O Hf Hf O O O O O O O O Hf O O Hf O Hf O O O O O Hf O O Hf O O O O O Hf O O O O Hf O Hf O O O Hf O O O Na Na O Ca O Ca Na Ca O Na Ca O", "tags": "11100010101011010011110001001100010111001110101101010011110111000111000021212112221112111112212111112221211122222222222121111112212221112112122211111111111111", "positions_angstrom": [[7.275, 0.596, 9.549], [1.224, 7.963, 9.389], [9.974, 3.412, 15.014], [3.056, 2.138, 5.143], [9.836, 2.84, 7.436], [6.588, 8.017, 8.392], [9.467, 8.174, 11.277], [6.633, 6.939, 7.188], [2.78, 8.264, 9.181], [5.746, 5.693, 6.7], [6.43, 4.745, 12.321], [9.728, 3.36, 5.881], [9.281, 9.545, 10.35], [3.67, 10.012, 12.918], [7.892, 8.933, 8.238], [2.061, 0.275, 11.069], [4.562, 0.267, 6.31], [6.863, 2.815, 7.376], [6.498, 7.584, 11.446], [5.116, 3.789, 12.162], [6.564, 1.083, 12.028], [6.478, 7.309, 9.828], [1.737, 2.535, 5.976], [1.404, 1.349, 7.053], [3.181, 6.99, 6.556], [0.706, 6.477, 9.752], [0.522, 5.616, 8.385], [4.098, 9.515, 7.177], [10.314, 4.798, 15.747], [4.643, 0.419, 10.458], [2.936, 9.624, 8.328], [5.341, 8.984, 8.066], [10.031, 4.957, 6.006], [0.421, 2.197, 12.041], [1.696, 6.51, 6.155], [1.461, 1.804, 10.909], [3.466, 8.55, 10.626], [2.397, 7.032, 13.216], [3.284, 7.019, 8.19], [5.412, 4.876, 8.062], [3.702, 0.638, 14.127], [0.669, 1.82, 9.477], [7.638, 4.377, 11.37], [1.871, 3.975, 6.745], [2.708, 4.472, 12.943], [6.883, 3.196, 5.781], [1.741, 5.746, 12.513], [3.596, 3.286, 12.308], [3.531, 8.483, 6.054], [0.25, 5.528, 13.045], [0.426, 2.668, 5.021], [3.521, 10.074, 11.257], [5.512, 3.273, 8.176], [0.095, 1.511, 8.008], [9.726, 6.82, 10.321], [8.031, 7.734, 11.889], [1.67, 5.775, 10.838], [10.441, 8.494, 12.466], [6.562, 4.777, 5.652], [3.611, 2.128, 13.473], [0.055, 4.406, 17.347], [8.503, 10.169, 9.057], [9.449, 0.382, 7.91], [4.343, 6.039, 5.976], [8.344, 2.953, 5.173], [6.076, 1.218, 10.492], [5.706, 2.639, 9.668], [5.783, 8.866, 12.055], [0.892, 5.282, 6.846], [4.426, 1.811, 5.934], [4.299, 2.592, 7.357], [5.72, 2.302, 5.086], [7.268, 1.879, 22.549], [10.477, 3.061, 18.844], [2.015, 0.736, 22.969], [0.023, 8.469, 18.59], [3.767, 1.886, 22.549], [5.524, 9.76, 19.375], [7.254, 6.305, 15.178], [2.012, 5.989, 22.977], [0.264, 3.139, 20.97], [9.015, 8.429, 22.918], [9.02, 9.704, 19.391], [0.674, 9.227, 16.844], [3.947, 3.068, 18.831], [5.519, 0.735, 22.972], [5.749, 7.361, 18.484], [3.365, 6.895, 17.761], [2.487, 0.512, 15.163], [7.265, 3.552, 18.288], [8.883, 4.332, 19.387], [0.262, 5.664, 21.162], [3.762, 7.139, 22.546], [2.106, 0.132, 17.186], [9.015, 9.797, 21.44], [5.095, 5.792, 17.407], [7.346, 8.611, 18.693], [5.457, 4.514, 19.163], [6.738, 10.103, 13.557], [6.9, 8.164, 14.446], [9.012, 5.987, 22.979], [0.264, 1.882, 22.549], [5.516, 9.8, 21.444], [1.322, 5.52, 15.674], [5.514, 5.991, 22.976], [2.107, 9.559, 19.138], [5.2, 0.379, 14.812], [3.646, 4.326, 17.226], [7.267, 0.414, 21.151], [5.514, 3.178, 22.924], [9.015, 3.174, 22.932], [2.014, 9.803, 21.44], [2.011, 8.43, 22.912], [0.264, 8.39, 20.959], [7.265, 7.136, 22.549], [0.264, 0.417, 21.154], [9.014, 4.546, 21.457], [7.274, 3.137, 20.97], [5.511, 8.432, 22.918], [5.784, 2.053, 18.788], [3.765, 8.391, 20.96], [3.626, 1.618, 17.532], [1.881, 5.504, 17.688], [0.929, 6.767, 18.759], [8.406, 0.292, 14.109], [5.556, 0.805, 17.093], [2.006, 4.08, 19.241], [7.269, 8.386, 20.962], [3.764, 5.664, 21.163], [3.992, 9.648, 17.134], [3.768, 0.417, 21.156], [5.514, 4.552, 21.454], [2.016, 3.177, 22.924], [0.94, 1.588, 17.88], [7.028, 5.122, 16.989], [8.823, 7.614, 17.918], [0.263, 7.138, 22.546], [7.096, 10.053, 17.304], [3.964, 8.566, 18.791], [9.013, 0.73, 22.97], [6.744, 2.31, 16.507], [7.266, 5.663, 21.162], [2.012, 4.55, 21.453], [3.766, 3.139, 20.967], [2.836, 2.742, 10.978], [8.829, 2.23, 18.082], [8.157, 5.236, 9.436], [7.657, 0.904, 19.187], [7.067, 4.868, 13.828], [4.445, 7.594, 13.742], [5.772, 6.278, 12.102], [9.429, 3.759, 12.776], [10.238, 0.192, 12.75], [8.815, 1.519, 15.945], [5.224, 6.356, 15.517], [2.408, 3.382, 15.123], [0.434, 7.475, 14.405], [9.281, 6.018, 15.419]]}, "structure_after_r2SCAN": {"cell_angstrom": [10.5, 10.5, 28.0], "elements": "O O O O O Si Si O Si Si Si Si O O O O O O Si O O O Si O Si Si O Si Si O O O O O O Si O O O O Si O O O O Si Si Si O O O Si Si Si O O O O O O O Si O O O Si O O Si Si O O Hf Hf O Hf Hf O Hf O O O O O Hf O O O O Hf O O Hf Hf Hf Hf Hf O Hf O O Hf Hf O O O O O O O O Hf O O Hf O Hf O O O O O Hf O O Hf O O O O O Hf O O O O Hf O Hf O O O Hf O O O Na Na O Ca O Ca Na Ca O Na Ca O", "tags": "11100010101011010011110001001100010111001110101101010011110111000111000021212112221112111112212111112221211122222222222121111112212221112112122211111111111111", "positions_angstrom": [[7.231, 0.624, 9.524], [1.175, 8.003, 9.294], [9.595, 3.431, 14.78], [3.056, 2.138, 5.143], [9.836, 2.84, 7.436], [6.588, 8.017, 8.392], [9.392, 8.208, 11.27], [6.633, 6.939, 7.188], [2.743, 8.257, 9.152], [5.746, 5.693, 6.7], [6.246, 4.81, 12.248], [9.728, 3.36, 5.881], [9.191, 9.577, 10.36], [3.623, 10.041, 12.788], [7.892, 8.933, 8.238], [2.006, 0.3, 10.976], [4.562, 0.267, 6.31], [6.863, 2.815, 7.376], [6.473, 7.615, 11.41], [4.919, 3.89, 12.063], [6.409, 1.17, 12.002], [6.497, 7.279, 9.802], [1.737, 2.535, 5.976], [1.404, 1.349, 7.053], [3.181, 6.99, 6.556], [0.648, 6.537, 9.713], [0.522, 5.616, 8.385], [4.098, 9.515, 7.177], [9.945, 4.823, 15.484], [4.584, 0.43, 10.33], [2.936, 9.624, 8.328], [5.341, 8.984, 8.066], [10.031, 4.957, 6.006], [0.343, 2.175, 12.033], [1.696, 6.51, 6.155], [1.378, 1.818, 10.889], [3.406, 8.546, 10.605], [2.155, 7.061, 13.222], [3.284, 7.019, 8.19], [5.412, 4.876, 8.062], [3.455, 0.678, 13.978], [0.583, 1.865, 9.476], [7.448, 4.446, 11.283], [1.871, 3.975, 6.745], [2.504, 4.507, 12.899], [6.883, 3.196, 5.781], [1.542, 5.784, 12.477], [3.42, 3.363, 12.234], [3.531, 8.483, 6.054], [0.017, 5.525, 12.863], [0.426, 2.668, 5.021], [3.463, 10.106, 11.138], [5.512, 3.273, 8.176], [0.095, 1.511, 8.008], [9.667, 6.895, 10.257], [7.994, 7.667, 11.904], [1.616, 5.869, 10.806], [10.375, 8.565, 12.434], [6.562, 4.777, 5.652], [3.428, 2.173, 13.356], [-0.398, 4.468, 17.092], [8.466, 10.195, 9.045], [9.449, 0.382, 7.91], [4.343, 6.039, 5.976], [8.344, 2.953, 5.173], [6.01, 1.238, 10.451], [5.668, 2.665, 9.662], [5.799, 8.97, 11.876], [0.892, 5.282, 6.846], [4.426, 1.811, 5.934], [4.299, 2.592, 7.357], [5.72, 2.302, 5.086], [6.758, 1.974, 22.242], [9.994, 3.122, 18.563], [1.506, 0.831, 22.662], [-0.465, 8.545, 18.254], [3.258, 1.981, 22.242], [5.021, 9.88, 19.036], [6.948, 6.374, 15.091], [1.502, 6.084, 22.67], [-0.245, 3.234, 20.663], [8.506, 8.524, 22.611], [8.529, 9.756, 19.08], [0.248, 9.227, 16.477], [3.462, 3.138, 18.557], [5.01, 0.83, 22.665], [5.251, 7.446, 18.231], [2.899, 6.957, 17.489], [2.108, 0.509, 14.836], [6.774, 3.612, 18.112], [8.427, 4.434, 19.092], [-0.247, 5.759, 20.855], [3.253, 7.234, 22.24], [1.618, 0.2, 16.868], [8.506, 9.892, 21.133], [4.639, 5.863, 17.144], [6.867, 8.667, 18.378], [4.955, 4.596, 18.905], [6.494, 10.158, 13.511], [6.574, 8.23, 14.339], [8.503, 6.082, 22.673], [-0.245, 1.977, 22.243], [5.007, 9.895, 21.137], [0.965, 5.502, 15.438], [5.005, 6.086, 22.669], [1.588, 9.663, 18.808], [4.898, 0.459, 14.748], [3.196, 4.395, 16.956], [6.758, 0.509, 20.845], [5.005, 3.272, 22.617], [8.506, 3.269, 22.625], [1.505, 9.898, 21.133], [1.502, 8.525, 22.606], [-0.246, 8.485, 20.653], [6.756, 7.231, 22.242], [-0.246, 0.512, 20.847], [8.505, 4.641, 21.15], [6.765, 3.232, 20.664], [5.002, 8.527, 22.612], [5.251, 2.114, 18.608], [3.256, 8.486, 20.654], [3.112, 1.691, 17.248], [1.431, 5.556, 17.442], [0.439, 6.861, 18.437], [8.19, 0.258, 14.043], [5.072, 0.846, 16.937], [1.521, 4.138, 18.964], [6.76, 8.481, 20.655], [3.254, 5.758, 20.857], [3.5, 9.71, 16.849], [3.259, 0.512, 20.849], [5.005, 4.646, 21.147], [1.507, 3.272, 22.617], [0.389, 1.66, 17.448], [6.609, 5.217, 16.834], [8.328, 7.715, 17.52], [-0.246, 7.233, 22.239], [6.645, 10.12, 17.014], [3.468, 8.635, 18.495], [8.504, 0.826, 22.663], [6.284, 2.391, 16.383], [6.757, 5.758, 20.856], [1.502, 4.645, 21.146], [3.257, 3.234, 20.66], [2.704, 2.807, 10.891], [8.341, 2.269, 17.93], [8.07, 5.335, 9.408], [7.135, 0.926, 18.888], [6.823, 4.904, 13.764], [4.218, 7.66, 13.53], [5.632, 6.365, 12.029], [9.244, 3.734, 12.562], [10.226, 0.229, 12.947], [8.407, 1.614, 15.798], [4.878, 6.418, 15.285], [2.104, 3.37, 14.993], [0.198, 7.56, 14.384], [8.968, 6.082, 15.186]]}, "run_times": ["melt and quench of 2 cells with the learned potential PET-MAD, 64 runs (158 atoms): 2,185 to 5,118 s each on 4 vCPUs (AMD EPYC, Intel Xeon).", "r²SCAN relaxation, 128 runs (158 atoms): 114 to 1,376 s each on 16 vCPUs (AMD EPYC, Intel Xeon).", "HSE06 single point, 4 runs (158 atoms): 381 to 628 s each on 16 vCPUs (AMD EPYC)."]}